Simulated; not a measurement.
{"formula": "Cd2Ge2As3P", "space_group": "C2", "property": "self-trapping of a carrier as a small polaron", "of": {"carrier": "hole"}, "method": {"name": "r²SCAN+rVV10 supercell at one k-point, searched from several distortions in PBEsol, with the carrier's self-interaction avoided by taking its energy from an orbital of the distorted, neutral cell and its forces from a run with a twentieth of it", "program": "VASP 6.6.1, with our DFT code for the permittivities", "known_error": "In 34 cases in oxides and halides, of which only three were free holes, it agreed with measurement on whether a carrier traps itself."}, "notes": ["A starting distortion around a single atom was calculated for As and P, and for no other element.", "Only a few of the crystal's bonds and sites were distorted, so a trap elsewhere isn't ruled out."], "caution": "The crystal's structure or ground state is in some doubt; see the notes after the results.", "structure": {"cell": {"a": 12.538, "b": 5.921, "c": 5.879, "beta": 117.47}, "sites": [["Cd", "4c", 0.1205, 0, 0.8608], ["Ge", "4c", 0.1236, 0.5125, 0.3781], ["As", "2a", 0, 0.2878, 0], ["As", "4c", 0.2505, 0.2608, 0.7244], ["P", "2b", 0, 0.7225, 0.5]], "relaxed_in": "r²SCAN+rVV10", "starting_structure": "a calculated one from the Open Quantum Materials Database"}, "values": {"trapping_energy_eV": 0.0}, "ground_state": {"method": "r²SCAN+rVV10", "program": "our DFT code", "energy_above_hull_meV_per_atom": 2, "magnetic_order": "none"}, "notes_on_the_results": {"notes": ["The supercell has 48 atoms, and its images lie 10.9 Å apart. In that cell, at one mean-value k-point, away from Γ, VASP relaxed three starting distortions with PBEsol, in which none bound the hole, and then the likeliest of them with r²SCAN+rVV10. In r²SCAN+rVV10, at that k-point, the undistorted cell's highest filled orbital is 60% on As, 13% on P, 13% on Ge and 13% on Cd, counting only what lies within spheres about the atoms.", "No self-trapped hole was found. From the likeliest starting structure it spread too far to count as localised in both functionals, even when the forces that it exerts on the atoms were artificially increased. So the trapping energy is given as 0. A large polaron, wider than the cell, isn't ruled out.", "The remaining notes are on the crystal's structure and ground state.", "In r²SCAN+rVV10, a gap as narrow as this crystal's is often half the real one, or less."]}, "run_times": {"this_property": ["Our DFT code, r²SCAN single point, 2 runs (8 atoms): 12 s (48 k-points) and 16 s (200 k-points) on 4 vCPUs (Intel Xeon 6975P-C).", "Our DFT code, r²SCAN single point with band energies, 2 runs (8 atoms, 135 k-points): 11 s (bands at 5 k-points) and 31 s (bands at 172 k-points) on 4 vCPUs.", "Our DFT code, r²SCAN DFPT permittivity and Born charges with their ground state (8 atoms, 50 k-points): 1.9 min on 16 vCPUs (AMD EPYC).", "Our DFT code, r²SCAN DFPT Γ-point phonons with their ground state (8 atoms, 50 k-points): 13 min on 16 vCPUs (AMD EPYC)."]}}